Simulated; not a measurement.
{"series": "A film of tetragonal (P4mm) PbTiO₃ (001), 17 cation planes thick, ending in TiO₂, at the polar bulk's lattice, between two like electrodes, with Nb in place of all the outermost cations at the top face", "what_changes": "both electrodes", "about": "These values are gathered from the members' own records, and the series may have further members that aren't given here. A pair of members is compared in the methods that have both. The methods disagree on it if two put it in opposite orders, each by more than any stated margin, and it's otherwise too close to tell if one is within that margin. Signs are counted likewise. A percentage is null where the mean size is within the margin. Agreement between methods doesn't show that they're right.", "quantities": [{"quantity": "the electron barrier at the top electrode, with the polarisation pointing away from it, with HSE06's band edges, in eV", "methods_and_checks": ["Each is a shorted, periodic stack at 0 K, relaxed in r²SCAN+rVV10 in VASP from one domain, with interfaces that the learned potential PET-MAD proposed. The other methods are single points on that structure. The electrodes are strained onto the film, by amounts and in cells that can differ between members. An alloy is one ordered arrangement. A stack with an electrode of pure Fe, Co or Ni has collinear spin, and any other has no spin, even if it's magnetic. A barrier is the distance from the Fermi level to the film's band edge, extrapolated to its outermost cations along the straight line of the electrostatic potential at its middle's atoms, whose slope is the field. In a polar (001) fluorite that line is fitted with a tail from each face, which falls to 31% a plane, so its field is the one that the middle would have without the faces' distortions. The values with HSE06's edges are r²SCAN+rVV10's, moved by HSE06's shift of the edge in the film's bulk, so for one bulk their changes are r²SCAN+rVV10's own. These ideal interfaces miss our marks against measured ones, which are rough, oxidised and full of defects. Our 52 barriers with HSE06's edges are a mean of 0.6 eV (28%) off, counting three that we couldn't calculate as wholly wrong, and their changes between electrodes 0.47 eV (94%), with 71% of signs right. In GaN the Fermi level always came out too near the valence band, by up to 1.2 eV. In our own tests, HSE06 in the whole stack differed from its edges alone by a mean of 0.15 eV, and by up to 0.7 (25%). An electrode twice as thick moved two stacks' barriers by up to 0.07 eV (3%), and Quantum ESPRESSO matched VASP's PBEsol barriers to a mean of 0.01 eV (under 1%). Faces of nearly the same energy can have very different barriers, and the search can miss a lower one. Between HfO₂, Hf₀.₅Zr₀.₅O₂ and ZrO₂ on one electrode, beyond the usual shift between those films, 30% of the barriers differed by over 0.25 eV (14% of their mean), and the worst by 2.5 eV, which can reverse the change on switching. So such a difference may come from the face that was found, and not from the film or electrode."]}, {"quantity": "the electron barrier at the top electrode, with the polarisation pointing away from it, in eV", "methods_and_checks": ["Each is a shorted, periodic stack at 0 K, relaxed in r²SCAN+rVV10 in VASP from one domain, with interfaces that the learned potential PET-MAD proposed. The other methods are single points on that structure. The electrodes are strained onto the film, by amounts and in cells that can differ between members. An alloy is one ordered arrangement. A stack with an electrode of pure Fe, Co or Ni has collinear spin, and any other has no spin, even if it's magnetic. A barrier is the distance from the Fermi level to the film's band edge, extrapolated to its outermost cations along the straight line of the electrostatic potential at its middle's atoms, whose slope is the field. In a polar (001) fluorite that line is fitted with a tail from each face, which falls to 31% a plane, so its field is the one that the middle would have without the faces' distortions. These ideal interfaces miss our marks against measured ones, which are rough, oxidised and full of defects. Our 52 barriers with HSE06's edges are a mean of 0.6 eV (28%) off, counting three that we couldn't calculate as wholly wrong, and their changes between electrodes 0.47 eV (94%), with 71% of signs right. In GaN the Fermi level always came out too near the valence band, by up to 1.2 eV. In our own tests, HSE06 in the whole stack differed from its edges alone by a mean of 0.15 eV, and by up to 0.7 (25%). An electrode twice as thick moved two stacks' barriers by up to 0.07 eV (3%), and Quantum ESPRESSO matched VASP's PBEsol barriers to a mean of 0.01 eV (under 1%). Faces of nearly the same energy can have very different barriers, and the search can miss a lower one. Between HfO₂, Hf₀.₅Zr₀.₅O₂ and ZrO₂ on one electrode, beyond the usual shift between those films, 30% of the barriers differed by over 0.25 eV (14% of their mean), and the worst by 2.5 eV, which can reverse the change on switching. So such a difference may come from the face that was found, and not from the film or electrode."]}, {"quantity": "the upward polarisation in the film's middle, as a share of the bulk's at the same strain, after relaxing from the upward state", "methods_and_checks": ["Each is a shorted, periodic stack at 0 K, relaxed in r²SCAN+rVV10 in VASP from one domain, with interfaces that the learned potential PET-MAD proposed. The other methods are single points on that structure. The electrodes are strained onto the film, by amounts and in cells that can differ between members. An alloy is one ordered arrangement. A stack with an electrode of pure Fe, Co or Ni has collinear spin, and any other has no spin, even if it's magnetic. The barriers' changes on switching also miss our mark. Eight are a mean of 0.7 eV (130%) from measured ones, which is worse than guessing no change. SrRuO₃'s screening length on BaTiO₃ is 2.1 and 3.4 times two measured ones. An electrode twice as thick moved two stacks' changes by 0.05 eV (14 and 10%). Faces of nearly the same energy can have very different barriers, and the search can miss a lower one. Between HfO₂, Hf₀.₅Zr₀.₅O₂ and ZrO₂ on one electrode, beyond the usual shift between those films, 30% of the barriers differed by over 0.25 eV (14% of their mean), and the worst by 2.5 eV, which can reverse the change on switching. So such a difference may come from the face that was found, and not from the film or electrode."], "members": [{"member": "Pt(001)", "note": "Its cell has 15 Å², with an electrode strained by up to 1%. It has doubts on a band edge that may pin a lower method.", "r²SCAN+rVV10": 0.98}, {"member": "SrO-ended SrRuO₃(001)", "note": "Its cell has 15 Å², with an electrode strained by up to 1%. Polarised upwards: Its polarisation reversed. The film is reconstructed at both faces, which can move a barrier by several tenths of an eV. It has doubts on the k-mesh, spin, carriers that may spill into the film in r²SCAN+rVV10 and a barrier that electrons in the film probably pin. ", "r²SCAN+rVV10": -0.9}]}, {"quantity": "the downward polarisation in the film's middle, as a share of the bulk's at the same strain, after relaxing from the downward state", "methods_and_checks": ["Each is a shorted, periodic stack at 0 K, relaxed in r²SCAN+rVV10 in VASP from one domain, with interfaces that the learned potential PET-MAD proposed. The other methods are single points on that structure. The electrodes are strained onto the film, by amounts and in cells that can differ between members. An alloy is one ordered arrangement. A stack with an electrode of pure Fe, Co or Ni has collinear spin, and any other has no spin, even if it's magnetic. The barriers' changes on switching also miss our mark. Eight are a mean of 0.7 eV (130%) from measured ones, which is worse than guessing no change. SrRuO₃'s screening length on BaTiO₃ is 2.1 and 3.4 times two measured ones. An electrode twice as thick moved two stacks' changes by 0.05 eV (14 and 10%). Faces of nearly the same energy can have very different barriers, and the search can miss a lower one. Between HfO₂, Hf₀.₅Zr₀.₅O₂ and ZrO₂ on one electrode, beyond the usual shift between those films, 30% of the barriers differed by over 0.25 eV (14% of their mean), and the worst by 2.5 eV, which can reverse the change on switching. So such a difference may come from the face that was found, and not from the film or electrode."], "members": [{"member": "Pt(001)", "note": "Its cell has 15 Å², with an electrode strained by up to 1%. It has doubts on a band edge that may pin a lower method.", "r²SCAN+rVV10": 1.03}, {"member": "SrO-ended SrRuO₃(001)", "note": "Its cell has 15 Å², with an electrode strained by up to 1%. Polarised upwards: Its polarisation reversed. The film is reconstructed at both faces, which can move a barrier by several tenths of an eV. It has doubts on the k-mesh, spin, carriers that may spill into the film in r²SCAN+rVV10 and a barrier that electrons in the film probably pin. ", "r²SCAN+rVV10": 0.9}]}]}